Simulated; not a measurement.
{"series": "Core levels of CFx, as free molecules", "what_changes": "the number of F", "about": "These values are gathered from the members' own records, and the series may have further members that aren't given here. A pair of members is compared in the methods that have both. The methods disagree on it if two put it in opposite orders, each by more than any stated margin, and it's otherwise too close to tell if one is within that margin. Signs are counted likewise. A percentage is null where the mean size is within the margin. Agreement between methods doesn't show that they're right.", "quantities": [{"quantity": "C 1s binding energy from the vacuum level, in eV", "methods_and_checks": ["Plane-wave PAW DFT in VASP 6.6.1, as the difference of total energies with and without a core hole, corrected on a surface for the hole's periodic images. Each functional takes the same structure, which r²SCAN+rVV10 in our DFT code relaxed, mostly from a learned potential's proposal. Each element's binding energies are tied to one measured line, so the functionals' agreement on their size shows little, and it's their changes between members that test them. The runs have a frozen core, and on our test molecules r²SCAN's 2p shifts of Al, Si, P and S were on average 6 to 7% larger than all-electron PySCF's, by up to 0.6 eV, and some metals' were off by as large a share or more. A small shift whose initial- and final-state parts nearly cancel can be off by a larger one. A member with unlike atoms of an element gives the sort that its note names. Unless the quantity names an element, that atom can be of another element from one member to the next, as the one that binds comes first. Outside metals each face has its own zero, its vacuum level, so a change of binding energy between faces includes that of their potentials, and spectra wouldn't show it as it stands. Members can differ in their site and coverage, and their own records have the known errors."], "members": [{"member": "CF2", "note": "1s of C bonded to 2 F", "r²SCAN": 298.2, "HSE06": 298.57, "RPBE": 297.87, "PBEsol": 298.12}, {"member": "CF4", "note": "1s of C bonded to 4 F", "HSE06": 301.98, "RPBE": 301.22, "PBEsol": 301.4}]}, {"quantity": "F 1s binding energy from the vacuum level, in eV", "methods_and_checks": ["Plane-wave PAW DFT in VASP 6.6.1, as the difference of total energies with and without a core hole, corrected on a surface for the hole's periodic images. Each functional takes the same structure, which r²SCAN+rVV10 in our DFT code relaxed, mostly from a learned potential's proposal. Each element's binding energies are tied to one measured line, so the functionals' agreement on their size shows little, and it's their changes between members that test them. The runs have a frozen core, and on our test molecules r²SCAN's 2p shifts of Al, Si, P and S were on average 6 to 7% larger than all-electron PySCF's, by up to 0.6 eV, and some metals' were off by as large a share or more. A small shift whose initial- and final-state parts nearly cancel can be off by a larger one. A member with unlike atoms of an element gives the sort that its note names. Unless the quantity names an element, that atom can be of another element from one member to the next, as the one that binds comes first. Outside metals each face has its own zero, its vacuum level, so a change of binding energy between faces includes that of their potentials, and spectra wouldn't show it as it stands. Members can differ in their site and coverage, and their own records have the known errors."], "members": [{"member": "CF2", "note": "1s of F bonded to C", "r²SCAN": 695.49, "HSE06": 695.46, "RPBE": 695.35, "PBEsol": 695.53}, {"member": "CF4", "note": "1s of F bonded to C", "r²SCAN": 695.39, "HSE06": 695.42, "RPBE": 695.15, "PBEsol": 695.33}], "agreement": {"margin": 0.1, "all methods": {"on_each_member's_sign": {"agree": 2, "disagree": 0}, "on_each_pair's_order": {"agree": 0, "disagree": 0, "too_close_to_tell": 1}}, "HSE06 against r²SCAN": {"on_each_member's_sign": {"agree": 2, "disagree": 0}, "on_each_pair's_order": {"agree": 0, "disagree": 0, "too_close_to_tell": 1}, "mean_difference": 0.0, "mean_absolute_difference_as_percent_of_the_mean_size": 0.0, "mean_absolute_difference_in_changes_between_members_as_percent_of_their_mean_size": 60.0}, "RPBE against r²SCAN": {"on_each_member's_sign": {"agree": 2, "disagree": 0}, "on_each_pair's_order": {"agree": 0, "disagree": 0, "too_close_to_tell": 1}, "mean_difference": -0.19, "mean_absolute_difference_as_percent_of_the_mean_size": 0.0, "mean_absolute_difference_in_changes_between_members_as_percent_of_their_mean_size": 100.0}, "PBEsol against r²SCAN": {"on_each_member's_sign": {"agree": 2, "disagree": 0}, "on_each_pair's_order": {"agree": 0, "disagree": 0, "too_close_to_tell": 1}, "mean_difference": -0.01, "mean_absolute_difference_as_percent_of_the_mean_size": 0.0, "mean_absolute_difference_in_changes_between_members_as_percent_of_their_mean_size": 100.0}}}]}